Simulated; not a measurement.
{"formula": "Rb3Sr2PaSe6", "space_group": "C2/m", "property": "spin–orbit splittings at the band edges", "method": {"name": "r²SCAN with spin–orbit coupling", "program": "dft", "known_error": "In our tests on 11 semiconductors with no atom heavier than tellurium, r²SCAN's split-off energies were typically 5% under the measured ones (in Carrier and Wei, arXiv:cond-mat/0403409), while its gaps are usually too narrow, and its spin splittings have had only one test against measurement (Sakano et al., arXiv:1205.3005)."}, "notes": ["The bands, and so the gap, were made self-consistent with spin–orbit coupling, with no atom moved.", "The crystal has an inversion, which with time reversal keeps every level twofold, so no band's spins are split.", "Coordinates of k are in the reciprocal axes of the conventional cell.", "The remaining notes are on the crystal's structure and ground state.", "Few compounds of Pa have been made, so a missing competing phase is likelier than usual.", "The gap in r²SCAN+rVV10 is typically 20 to 30% too narrow, by our tests.", "With spin–orbit coupling a gap in r²SCAN+rVV10 is usually too narrow, so it needn't be nearer the real one than the gap without."], "structure": {"cell": {"a": 7.632, "b": 13.194, "c": 8.248, "beta": 107.95}, "sites": [["Rb", "2a", 0, 0, 0], ["Rb", "4g", 0, 0.3256, 0], ["Sr", "4h", 0, 0.1658, 0.5], ["Pa", "2d", 0, 0.5, 0.5], ["Se", "4i", 0.2668, 0, 0.7048], ["Se", "8j", 0.2191, 0.3482, 0.7023]], "relaxed_in": "r²SCAN+rVV10", "starting_structure": "a calculated one from the Alexandria database"}, "values": {"r²SCAN_gap_without_the_coupling_eV": 1.99, "r²SCAN_gap_with_the_coupling_eV": 1.85, "valence_top_at": "zone-boundary point k = (0, 1, 0.5)", "conduction_bottom_at": "zone-boundary point k = (0, 0, 0.5)", "valence_spin_splitting_meV": 0, "valence_spin_splitting_coefficient_α_eV_Å": 0, "conduction_spin_splitting_meV": 0, "conduction_spin_splitting_coefficient_α_eV_Å": 0}, "ground_state": {"method": "r²SCAN+rVV10", "program": "dft", "energy_above_hull_meV_per_atom": 0, "magnetic_order": "none"}, "notes_on_the_results": {"notes": ["Without the coupling, neither edge is a threefold level that lies clear of the other bands, so no split-off energy is given."]}, "run_times": {"this_property": ["r²SCAN single point, 2 runs (12 atoms): 17 s (3×3×3 k-mesh) and 43 s (100 k-points) on 4 vCPUs (Intel Xeon).", "r²SCAN single point with band energies, 2 runs (12 atoms, 3×3×3 k-mesh): 7 s (bands at 54 k-points) and 16 s (bands at 73 k-points) on 16 vCPUs.", "r²SCAN+SOC single point with band energies (12 atoms, 3×3×3 k-mesh, with a search for the band edges over many further k-points): 22 s on 16 vCPUs (Intel Xeon).", "Together these used 16 vCPU-minutes."]}}